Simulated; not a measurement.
{"film": "amorphous In–Ga–Zn oxide (In:Ga:Zn = 3:2:1)", "defect": "an oxygen vacancy", "method": "Plane-wave PAW DFT in VASP 6.6.1, with the potentials In_d, Ga_d_GW, Zn, O and H, at 450 eV, in a periodic amorphous cell of about 72 metal atoms, made self-consistent at the one k-point (¼, ¼, ¼). Each run begins with a rough one in PBEsol, which in a charged cell gives a BRMIX warning, as it starts from neutral atoms. Every run is a single point at a structure that r²SCAN relaxed in our DFT code, in a cell that a learned potential had quenched. A defect's structure is a minimum from a search about one site. It needn't be the lowest there, nor its charge the stable one. The cell has one defect for about 100 O, and a uniform background cancels any charge. Its O are matched to the perfect film's by the least movement, which also names any vacant site, and a distance from the defect is from the nearest of that site and its H. The O K edge is the absorption of X-rays by one O's 1s electron, in the dipole approximation, as the mean of three polarisations. The cell is made self-consistent, without spin, with a whole 1s electron or half of one taken from that O and from the cell, in the meta-GGA r²SCAN or LAK. With that density held, the empty levels are found at four special k-points. A line's energy is its level, plus the cost in total energy of the whole hole in the same functional, plus one constant for each method, which puts crystalline ZnO's highest peak at 537.6 eV, the median of seven published spectra, which span 1.1 eV. Lines are Gaussians, 1 eV wide at half height, and there are no vibrations or excitations of a second electron. Everything is for 528 to 548 eV. The edge is where the cross-section first reaches 0.25 Mb, the mean energy is weighted by it, and a peak is a maximum that stands out by 3% of the highest. An initial-state shift is the depth of r²SCAN's 1s level with no hole, less the mean in the perfect cell. For that, the levels of the half of the atoms that lie furthest from the defect are aligned with the perfect cell's. The O is the hydroxyl's, or at a vacancy the one within 4 Å whose level the vacancy changes most, up or down. It's compared with the O at the same site of the perfect film. A film's spectrum would be the mean over all its O. The initial-state shifts aren't corrected for the charged defect's periodic images or background. In, Ga and Zn count as bonded to O within 2.65, 2.35 and 2.5 Å, and to H within 2.45, 2.2 and 2.25, and H to O within 1.3.", "film's_making": "The film is modelled by 8 cubic, periodic and stoichiometric cells of 174 atoms, with no surface and no hydrogen of their own. A learned potential cooled each from a melt, at 10 K/ps from 1,900 to 700 K, at no pressure. r²SCAN relaxed the cells to zero pressure, though a cube keeps a shear stress of about 1 GPa, and aged them: it put a vacancy (neutral, and +2) or a proton at each O, or a hydride beside each metal atom, relaxed, undid that and relaxed again, and kept any form that was over 0.04 eV lower with no O–O or metal–metal bond. A wider search can still find lower ones. A sputtered or ALD film isn't made so, and its structure may differ.", "known_errors": "At three sites in r²SCAN with a whole hole, a 3×3×3 mesh in place of the four k-points changed the cross-section by 1% on average, and moved the edge and peaks by at most 0.1 eV, though a faint peak can come or go. No larger cell was tried, and no second code has repeated a spectrum.", "lab_check": "Six measured peaks of crystalline β-Ga₂O₃, In₂O₃ and Mg(OH)₂ were compared with our nearest ones. On the scale that we had fixed beforehand, from the highest peaks of ZnO and MgO, r²SCAN's with a whole hole were 1.0 eV off on average, or 30% of the peaks' spacing, which misses our bar of 15%. That matched different peaks of MgO, so after seeing the spectra we set the scale here on ZnO alone. On it the miss is 0.5 eV (15%) with a whole hole in either functional, which is no fresh test. Half a hole does as well on the oxides, but gives no separate first peak in the hydroxide. The heights weren't checked, and we found no measured spectrum of a film like these or of a defect.", "series": "O K edges: oxygen vacancies in amorphous In–Ga–Zn oxide (In:Ga:Zn = 3:2:1)", "cell": {"name": "cell 4, site 167", "atoms_with_no_defect": "In36 Ga24 Zn12 O102", "side_Å": 13.03, "film's_density_g/cm³": 6.15}, "charge": "+2", "metals_about_the_vacant_site_in_the_perfect_film": "In2GaZn", "atoms_within_4_Å_of_the_defect_or_described_below,_by_their_numbers_in_this_cell,_xyz_in_Å": "the vacant site: 0.00 0.00 0.00; O 94: 0.83 1.95 -0.14; In 10: -2.22 -0.40 -0.82; In 21: 1.90 0.75 -1.52; Ga 43: 0.58 1.91 1.70; O 156: -1.28 -2.14 0.92; O 112: -1.50 1.06 -2.19; O 163: -0.05 0.56 2.80; Zn 60: -0.39 -1.49 2.50; Zn 63: 0.00 -2.96 -0.34; O 159: 1.06 -0.71 -2.70; O 105: -1.45 -2.04 -1.79; O 160: -3.08 0.40 0.93; O 165: -1.21 2.74 1.28; O 121: 1.89 -2.77 0.25; O 138: 3.50 0.47 -0.35; Zn 69: -0.10 0.83 -3.59; O 154: 2.43 1.60 2.31; In 17: -0.38 3.67 -0.59; O 129: 1.46 -1.76 3.05", "O": "atom 156", "is": "the most changed O within 4 Å", "neighbours_(and_how_many_O_each_metal_has)": "Ga at 1.90 Å (5 O), Zn at 1.93 Å (4 O), Zn at 1.97 Å (5 O), In at 2.64 Å (5 O)", "from_the_defect_Å": 2.66, "in_the_perfect_film": "Ga at 1.82 Å (5 O), Zn at 1.91 Å (4 O), Zn at 1.93 Å (5 O)", "moved_from_there_Å": 0.26, "initial-state_shift_in_r²SCAN_eV": 0.18, "of_which_the_change_from_the_perfect_film_eV": 0.41, "absorption_in_the_perfect_film": {"cross-section_in_Mb_at_every_0.5_eV_from_528_eV": {"r²SCAN, whole hole": "0.00 0.00 0.00 0.00 0.00 0.01 0.03 0.07 0.14 0.24 0.42 0.63 0.91 1.19 1.27 1.18 1.01 0.79 0.64 0.60 0.59 0.53 0.48 0.58 0.67 0.69 0.61 0.46 0.38 0.33 0.29 0.31 0.36 0.38 0.36 0.33 0.33 0.36 0.41 0.45 0.48", "r²SCAN, half a hole": "0.00 0.00 0.00 0.00 0.01 0.03 0.07 0.11 0.16 0.24 0.34 0.49 0.71 0.99 1.17 1.22 1.25 1.11 0.93 0.81 0.71 0.60 0.64 0.73 0.83 0.87 0.74 0.61 0.50 0.40 0.38 0.43 0.45 0.43 0.40 0.38 0.38 0.42 0.46 0.50 0.52", "LAK, whole hole": "0.00 0.00 0.00 0.00 0.00 0.01 0.03 0.08 0.15 0.27 0.45 0.68 0.97 1.19 1.23 1.13 0.94 0.72 0.59 0.57 0.56 0.49 0.44 0.54 0.64 0.68 0.60 0.45 0.36 0.31 0.27 0.30 0.36 0.37 0.35 0.33 0.33 0.35 0.40 0.45 0.48"}, "peaks_in_eV_(and_Mb)": {"r²SCAN, whole hole": "534.9 (1.27), 540.4 (0.70), 544.4 (0.38)", "r²SCAN, half a hole": "535.9 (1.26), 540.3 (0.87), 544.0 (0.45)", "LAK, whole hole": "534.8 (1.23), 540.4 (0.68), 544.4 (0.37)"}, "edge_eV": {"r²SCAN, whole hole": 532.52, "r²SCAN, half a hole": 532.57, "LAK, whole hole": 532.43}, "mean_energy_eV": {"r²SCAN, whole hole": 538.75, "r²SCAN, half a hole": 539.04, "LAK, whole hole": 538.68}}, "absorption_with_the_defect": {"cross-section_in_Mb_at_every_0.5_eV_from_528_eV": {"r²SCAN, whole hole": "0.00 0.00 0.00 0.00 0.00 0.01 0.03 0.10 0.24 0.44 0.68 0.83 1.03 1.32 1.34 1.05 0.74 0.55 0.45 0.45 0.52 0.52 0.46 0.48 0.63 0.72 0.61 0.48 0.45 0.42 0.41 0.41 0.40 0.38 0.36 0.35 0.36 0.38 0.42 0.48 0.50", "r²SCAN, half a hole": "0.00 0.00 0.00 0.00 0.01 0.03 0.09 0.17 0.27 0.39 0.51 0.66 0.93 1.33 1.47 1.28 1.03 0.78 0.65 0.63 0.63 0.57 0.53 0.64 0.77 0.78 0.71 0.64 0.58 0.54 0.53 0.52 0.49 0.45 0.42 0.41 0.41 0.44 0.50 0.56 0.53", "LAK, whole hole": "0.00 0.00 0.00 0.00 0.00 0.01 0.04 0.14 0.29 0.51 0.73 0.84 1.04 1.29 1.27 0.95 0.66 0.50 0.43 0.45 0.51 0.48 0.41 0.44 0.60 0.70 0.62 0.49 0.44 0.40 0.38 0.39 0.39 0.38 0.36 0.35 0.35 0.38 0.42 0.47 0.49"}, "peaks_in_eV_(and_Mb)": {"r²SCAN, whole hole": "534.7 (1.38), 538.3 (0.53), 540.4 (0.72)", "r²SCAN, half a hole": "534.9 (1.48), 540.3 (0.79)", "LAK, whole hole": "534.7 (1.33), 538.1 (0.51), 540.5 (0.70)"}, "edge_eV": {"r²SCAN, whole hole": 532.04, "r²SCAN, half a hole": 531.89, "LAK, whole hole": 531.88}, "mean_energy_eV": {"r²SCAN, whole hole": 538.69, "r²SCAN, half a hole": 538.92, "LAK, whole hole": 538.62}}, "change_from_the_perfect_film_eV": {"edge": {"r²SCAN, whole hole": -0.49, "r²SCAN, half a hole": -0.68, "LAK, whole hole": -0.55}, "mean energy": {"r²SCAN, whole hole": -0.06, "r²SCAN, half a hole": -0.12, "LAK, whole hole": -0.06}}, "run_times": ["r²SCAN ground state, with core levels and field gradients, in VASP, 2 runs (173 to 174 atoms): 548 to 652 s each on 16 vCPUs (AMD EPYC, Intel Xeon).", "r²SCAN single point with a core hole, and its absorption at that density, in VASP, 2 runs (173 to 174 atoms): 2,396 to 3,053 s each on 16 vCPUs (AMD EPYC).", "r²SCAN single point with half a core hole, and its absorption at that density, in VASP, 2 runs (173 to 174 atoms): 2,430 to 2,932 s each on 16 vCPUs (AMD EPYC, Intel Xeon).", "LAK single point with a core hole, and its absorption at that density, in VASP, 2 runs (173 to 174 atoms): 2,465 to 2,784 s each on 16 vCPUs (AMD EPYC, Intel Xeon).", "LAK ground state, with core levels and field gradients, in VASP, 2 runs (173 to 174 atoms): 793 to 1,005 s each on 16 vCPUs (AMD EPYC)."]}